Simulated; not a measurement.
{"series": "Ni(acac)2* → Ni(acac)* + acac* (acac is acetylacetonate, C5H7O2) on NiAl(110)", "what_changes": "the layer that covers the face", "about": "These values are gathered from the members' own records, and the series may have further members that aren't given here. A pair of members is compared in the methods that have both. The methods disagree on it if two put it in opposite orders, each by more than any stated margin, and it's otherwise too close to tell if one is within that margin. Signs are counted likewise. A percentage is null where the mean size is within the margin. Agreement between methods doesn't show that they're right.", "quantities": [{"quantity": "the top above the free molecule, in eV", "methods_and_checks": ["Plane-wave PAW DFT. rev-vdW-DF2 made the structures and vibrations, from starts that learned potentials proposed, and r²SCAN+rVV10, optB88-vdW and RPBE are single points on those structures. optB88-vdW is close kin to rev-vdW-DF2, so their agreement shows little. RPBE has no dispersion, so it binds large fragments too weakly, to the slab and to each other. A star marks what is adsorbed. Energies are electronic, with no zero-point energy unless they say so. PET-MAD ran with D3 dispersion. A covered cell keeps its whole layer, and no barrier to getting through that is counted. Against 15 barriers of small molecules on Ru, Rh, Ir and NiAl, derived from measurements (three are those of functionals that match molecular beams, one of them RPBE), the mean absolute error was 0.41 eV (46% of the mean size) in rev-vdW-DF2, 0.50 (55%) in r²SCAN+rVV10, 0.35 (39%) in optB88-vdW and 0.16 (18%) in RPBE. On average rev-vdW-DF2 put the 7 from the gas 0.56 eV (77%) too low, the 5 splittings on the surface 0.29 eV (31%) too low and the 3 recombinations 0.28 eV (22%) too high. In rev-vdW-DF2, 29 differences between them of over 0.2 eV (0.87 on average) were 58% off, and 86% had the right sign. So rev-vdW-DF2 missed our pass mark (0.2 eV and 25%, with differences under 50% off and 85% right in sign). RPBE met it. Trends between faces are barely tested. No measured case had a halogen, a precursor or a large ligand, or was on Mo or a silicide. That check is of clean faces. Among spectators only two values were checked, water's binding among O on Ru and CO's barrier to burning among O on Rh (with 0.44 of a layer, against the measured 0.5), and the mean absolute error was 0.18 eV (20% of the mean size) in rev-vdW-DF2, 0.33 (37%) in r²SCAN+rVV10, 0.18 (21%) in optB88-vdW and 0.27 (30%) in RPBE. These are too few for a pass."], "members": [{"member": "none", "note": "In DFT a rough band between a minimum of the reactants and one of the products showed no saddle above both, so the top is the highest minimum on it.", "rev-vdW-DF2": -1.5, "r²SCAN+rVV10": -2.02, "optB88-vdW": -1.79, "RPBE": 0.45}, {"member": "acac*, 2 in the cell, or 1.2 a nm² (acac is acetylacetonate, C5H7O2)", "note": "On the lowest proposed path DFT found no saddle, and its products relaxed straight back to the reactants. The path may rise further, so the barrier is a lower bound for it.", "rev-vdW-DF2": -1.93, "r²SCAN+rVV10": -2.0, "optB88-vdW": -2.17, "RPBE": 1.32}, {"member": "CH3CH(CH2)CH3*, 3 in the cell, or 1.8 a nm² (CH3CH(CH2)CH3 is isobutyl, C4H9)", "note": "On the lowest proposed path DFT found no saddle, and its start relaxed straight to the products. Its own record lists doubts.", "rev-vdW-DF2": -1.53, "r²SCAN+rVV10": -1.74, "optB88-vdW": -1.93, "RPBE": 1.14}, {"member": "acac*, 3 in the cell, or 1.8 a nm² (acac is acetylacetonate, C5H7O2)", "rev-vdW-DF2": -1.14, "r²SCAN+rVV10": -1.04, "optB88-vdW": -1.57, "RPBE": 1.79}, {"member": "CH3*, 4 in the cell, or 2.4 a nm²", "note": "On the lowest proposed path DFT couldn't converge this step's saddle, so the barrier is only an estimate, which may be too high or too low. Its own record lists doubts.", "r²SCAN+rVV10": -1.56, "optB88-vdW": -1.37, "RPBE": 1.4}, {"member": "C2H5*, 8 in the cell, or 4.9 a nm²", "note": "The reactants are still whole on both sides of this saddle, so it only changes how they're bound. Its own record lists doubts. ", "rev-vdW-DF2": -0.38, "r²SCAN+rVV10": -0.95, "optB88-vdW": -0.77, "RPBE": 2.91}, {"member": "CH3*, 12 in the cell, or 7.3 a nm²", "note": "The reactants are still whole on both sides of this saddle, so it only changes how they're bound. Its own record lists doubts. ", "rev-vdW-DF2": -0.5, "r²SCAN+rVV10": -1.01, "optB88-vdW": -0.83, "RPBE": 2.52}, {"member": "H*, 18 in the cell, or 11.0 a nm²", "note": "The saddle's mode hardly changes the reacting Ni–O distance, so it's mainly another motion, such as a turn, a slide or an approach to the slab. Its own record lists doubts.", "rev-vdW-DF2": -1.36, "r²SCAN+rVV10": -1.3, "optB88-vdW": -1.67, "RPBE": 0.71}, {"member": "Al*, 20 in the cell, or 12.2 a nm²", "note": "The saddle's mode hardly changes the reacting Ni–O distance, so it's mainly another motion, such as a turn, a slide or an approach to the slab. Its own record lists doubts.", "r²SCAN+rVV10": -3.41, "optB88-vdW": -3.08, "RPBE": -0.27}, {"member": "Ni*, 36 in the cell, or 21.9 a nm²", "note": "On the lowest proposed path DFT couldn't converge this step's saddle, so the barrier is only an estimate, which may be too high or too low. Its own record lists doubts.", "rev-vdW-DF2": -2.24, "r²SCAN+rVV10": -3.04, "optB88-vdW": -2.44, "RPBE": 0.1}]}]}